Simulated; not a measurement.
{"series": "the Mo 3d line of Mo that is bonded to seven Mo and two O at an interface, from that of the Mo electrode there, by the stack", "what_changes": "the stack, and the atom's own place and strain", "about": "These values are gathered from the members' own records, and the series may have further members that aren't given here. A pair of members is compared in the methods that have both. The methods disagree on it if two put it in opposite orders, each by more than any stated margin, and it's otherwise too close to tell if one is within that margin. Signs are counted likewise. A percentage is null where the mean size is within the margin. Agreement between methods doesn't show that they're right.", "quantities": [{"quantity": "its shift, in eV", "methods_and_checks": ["XPS binding energies by ΔSCF in VASP 6.6.1, with plane waves to 420 eV and PAW potentials, in the meta-GGA r²SCAN, the meta-GGA LAK and the GGA PBEsol, each self-consistent. A binding energy is the total energy with one core electron taken from one atom, less the ground state's, with the atoms held. The valence electrons relax about the hole. The hole is spherical and has no spin, and the other core electrons are frozen, so there are no multiplets, spin–orbit splittings, satellites or widths. The structures were relaxed beforehand in our DFT code's r²SCAN. The runs have the one k-point (¼, ¼, 0), 0.2 eV of Gaussian smearing and no spin. The electron goes to the Fermi level, so the cell stays neutral. The hole's periodic images are removed by this study's own model of a Gaussian charge between grounded plates, with the oxide's calculated optical permittivity. The metal's electrons screen the hole, partly on its own atom, whose gain is counted in the bands within about 1 eV of the Fermi level. Holes are made only in the metal and within about 5.5 Å of it, since in so small a cell a further one and its images can pull the oxide's conduction band down to the Fermi level. Each binding energy is calculated as a difference from the same line in a gas, and put on an absolute scale by the measured Mo 3d₅/₂ at 233.9 eV in Mo(C₅H₅)₂H₂ (as given in Wiebelhaus, Inorg. Chem.). A shift uses no measured value. Against measurements, this study's HSE06 values (r²SCAN's at metals) were off on average by 0.32 eV (28.4%) in 55 shifts of atoms at interfaces or defects (with the right sign in 50 of the 51 of 0.3 eV or more), 0.33 eV (12.1%) in 16 shifts between layers (with the right sign in 16 of the 16 of 0.3 eV or more) and 0.42 eV (42% of a typical shift of 1 eV) in 38 lines counted from another element's or from a metal's Fermi level. Our marks are 25% with nine right signs in ten for each of the first two groups, and 0.5 eV for the third. By those, the first misses. Without GeO₂'s values, whose miss led us to change Ge's PAW file, the first group was 0.29 eV (26.6%) off, and the first misses. 49 more measured values have no calculated one. A measured peak's assignment to a bonding is itself often inferred, and some were measured on another shell, as Ga's and Ge's 3d. As a test of the frozen core, HSE06's shifts between gas molecules were set against all-electron ΔSCF in PySCF: Mo 3d was, in one shift, 0.33 eV (7%) too large. Each value is one atom's, in one small model, and atoms of one bonding differ by a few tenths of an eV in a glass. The core is frozen but for the hole."], "members": [{"member": "Mo1 in a stack of amorphous Al₂O₃ between Mo(110) electrodes, in the electrode's outer plane at interface 2", "r²SCAN": 0.17, "LAK": 0.15, "PBEsol": 0.16}, {"member": "Mo65 in a stack of amorphous Al₂O₃ between Mo(110) electrodes with 6.2 more O per nm², in the electrode's outer plane at interface 1", "r²SCAN": 0.03, "LAK": 0.02, "PBEsol": 0.01}, {"member": "Mo73 in a stack of amorphous SiO₂ between Mo(110) electrodes with 1.8 more O per nm², in the electrode's outer plane at interface 1", "r²SCAN": 0.29, "LAK": 0.29, "PBEsol": 0.27}], "agreement": {"margin": 0.1, "all methods": {"on_each_member's_sign": {"agree": 2, "disagree": 0, "too_close_to_tell": 1}, "on_each_pair's_order": {"agree": 3, "disagree": 0}}, "LAK against r²SCAN": {"on_each_member's_sign": {"agree": 2, "disagree": 0, "too_close_to_tell": 1}, "on_each_pair's_order": {"agree": 3, "disagree": 0}, "mean_difference": -0.01, "mean_absolute_difference_as_percent_of_the_mean_size": 6.1, "mean_absolute_difference_in_changes_between_members_as_percent_of_their_mean_size": 7.7}, "PBEsol against r²SCAN": {"on_each_member's_sign": {"agree": 2, "disagree": 0, "too_close_to_tell": 1}, "on_each_pair's_order": {"agree": 3, "disagree": 0}, "mean_difference": -0.0167, "mean_absolute_difference_as_percent_of_the_mean_size": 10.2, "mean_absolute_difference_in_changes_between_members_as_percent_of_their_mean_size": 3.8}}}]}